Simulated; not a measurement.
{"formula": "Sc3AsTe3", "space_group": "P2_1/m", "property": "lattice thermal conductivity", "of": {"temperature_K": 600}, "method": {"name": "the phonons' Boltzmann equation with three-phonon, four-phonon and isotope scattering but none by electrons, and wave-like tunnelling between branches, on forces from r²SCAN+rVV10", "program": "The DFT code, phono3py 4.13 and FourPhonon 1.3, with our own scripts for the force constants", "known_error": "In our test on six metals, against the lattice's part in published calculations that have the electrons' scattering, three came within 15% and three were about 2 to 4 times too high, and four carbides and nitrides that we checked for their high values were 4 to 9 times too high."}, "notes": ["The crystal is taken as perfectly ordered, and any mixing of its elements on one kind of site, as in a solid solution, would usually lower the conductivity, and greatly if their masses differ widely.", "The conductivity is a mean over directions, for the perfect lattice as it is at 0 K, whether or not that survives to this temperature.", "The force constants were fitted to the forces in 100 randomly displaced supercells, without the long-range forces of Born charges, which need a gap.", "The strongest bonds set the cubic forces' share, which says little of a loosely held atom.", "The carriers' medians are weighted by the heat that each mode carries, and that of the free path needn't be the product of the other two. These medians follow whichever modes still carry the heat, so more scattering can raise them.", "Branches are counted from the lowest at each wavevector.", "The phonons' mesh has 595 wavevectors, and a listed mode's share of the heat is that of all its equivalent wavevectors together. The modes nearest Γ also stand for the longer waves that the mesh misses, so their shares, and those of the lowest frequencies, depend on the mesh.", "Tunnelling between branches is in the conductivity, and is left out of the shares of the heat and of the medians.", "An element's sites are numbered in the order in which the structure lists them.", "The heat capacity and the diffusivity too are the vibrations' alone.", "The supercells' electrons are smeared by 0.2 eV, which weakens any anomaly that comes from the Fermi surface.", "Wavevectors q are in the reciprocal axes of the conventional cell.", "The values leave out spin–orbit coupling."], "values": {"conductivity_W_per_m_K": 2.2, "conductivity_by_axis_W_per_m_K": {"a": 1.7, "b": 3.2, "c": 1.7}, "principal_conductivities_W_per_m_K": [1.6, 1.8, 3.2], "isotopically_pure_conductivity_W_per_m_K": 2.2, "conductivity_in_100_nm_grains_W_per_m_K": 1.6, "conductivity_by_axis_within_one_100_nm_grain_W_per_m_K": {"a": 1.1, "b": 2.5, "c": 1.2}, "frequency_below_which_heat_is_carried_in_100_nm_grains_cm-1": {"50%": 56, "90%": 129}, "percent_of_heat_by_the_lowest_three_branches_in_100_nm_grains": 52, "lattice_thermal_diffusivity_mm2_per_s": 1.4, "isochoric_heat_capacity_MJ_per_m3_K": 1.54, "heat_carriers": {"median_free_path_nm": 20, "median_speed_km_per_s": 1.8, "median_lifetime_ps": 11, "percent_of_heat_capacity_that_carries_half_the_heat": 1.4}, "frequency_below_which_heat_is_carried_cm-1": {"50%": 45, "90%": 105}, "percent_of_heat_by_frequency_cm-1": {"0 to 20": 18, "20 to 40": 27, "40 to 60": 23, "60 to 80": 14, "80 to 100": 7, "100 to 120": 3, "120 to 140": 3, "140 to 160": 2, "over 160": 3}, "percent_of_heat_by_branch": {"1": 28, "2": 19, "3": 17, "4": 6, "5": 7, "6": 3, "7 to 42": 20}, "modes_that_carry_the_most_heat": [{"branch": 2, "at": "q = (1/7, 1/17, 0)", "equivalent_wavevectors": 4, "frequency_cm-1": 18, "speed_km_per_s": 2.2, "lifetime_ps": 110, "percent_of_heat": 3.2}, {"branch": 2, "at": "q = (0, 0, 1/5)", "equivalent_wavevectors": 2, "frequency_cm-1": 13, "speed_km_per_s": 2.2, "lifetime_ps": 170, "percent_of_heat": 3.2}, {"branch": 1, "at": "q = (1/7, 1/17, 0)", "equivalent_wavevectors": 4, "frequency_cm-1": 17, "speed_km_per_s": 2.2, "lifetime_ps": 98, "percent_of_heat": 2.8}, {"branch": 1, "at": "q = (1/7, 0, 0)", "equivalent_wavevectors": 2, "frequency_cm-1": 13, "speed_km_per_s": 2.2, "lifetime_ps": 150, "percent_of_heat": 2.7}, {"branch": 1, "at": "q = (0, 0, 1/5)", "equivalent_wavevectors": 2, "frequency_cm-1": 13, "speed_km_per_s": 2.2, "lifetime_ps": 140, "percent_of_heat": 2.5}, {"branch": 1, "at": "q = (0, 1/17, 0)", "equivalent_wavevectors": 2, "frequency_cm-1": 11, "speed_km_per_s": 2.3, "lifetime_ps": 120, "percent_of_heat": 1.9}, {"branch": 3, "at": "q = (0, 1/17, 0)", "equivalent_wavevectors": 2, "frequency_cm-1": 21, "speed_km_per_s": 4.2, "lifetime_ps": 36, "percent_of_heat": 1.8}, {"branch": 1, "at": "q = (1/7, 1/17, −1/5)", "equivalent_wavevectors": 4, "frequency_cm-1": 22, "speed_km_per_s": 2.2, "lifetime_ps": 71, "percent_of_heat": 1.8}], "heat_capacity_weighted_anharmonic_linewidth_percent_of_frequency": 2.6, "cubic_forces_at_classical_thermal_displacements_percent_of_harmonic": 26, "four_phonon_percent_of_heat_carrying_phonons_scattering": 9, "tunnelling_percent_of_conductivity": 8}, "structure": {"cell": {"a": 8.151, "b": 4.015, "c": 11.389, "beta": 89.94}, "sites": [["Sc", "2e", 0.1092, 0.25, 0.1213], ["Sc", "2e", 0.1294, 0.25, 0.6298], ["Sc", "2e", 0.6458, 0.25, 0.1307], ["As", "2e", 0.1215, 0.25, 0.8785], ["Te", "2e", 0.1302, 0.25, 0.372], ["Te", "2e", 0.6208, 0.25, 0.3744], ["Te", "2e", 0.6254, 0.25, 0.8739]], "relaxed_in": "r²SCAN+rVV10", "starting_structure": "a calculated one from the Alexandria database"}, "ground_state": {"method": "r²SCAN+rVV10", "program": "dft", "energy_above_hull_meV_per_atom": 48, "magnetic_order": "none"}, "notes_on_the_results": {"notes": ["The direction of the lowest principal value lies 43° from a.", "In r²SCAN+rVV10 the crystal has no gap, or one of under 0.1 eV. Heat that electrons carry, which is most of a good metal's, is left out, and so is their scattering of phonons. In our test, InAs, InSb and black phosphorus, whose calculated gaps are under 0.1 eV, came within 13% of their measured conductivities. Cu, TiC and θ-TaN came within 15% of the lattice's part in published calculations that have that scattering, but W was 4 times as high. Al was about 2 to 3.5 times as high as published even without it. TiN, HfN, TaC and NbC, which were checked for their high values, were 4 to 9 times as high as published lattice parts.", "The conductivity would be 11% higher without four-phonon scattering, and 2% lower in the relaxation-time approximation.", "Our own correction for the longest sound waves, which phono3py's mesh samples poorly, gives 11% of the conductivity.", "The grains' walls are taken to scatter every phonon. The conductivity in grains includes 0.17 W/(m K) of tunnelling, which was calculated again with the walls' scattering added to the modes' widths. The values by axis within one grain include tunnelling.", "Tunnelling isn't calculated again for the mean values without four-phonon scattering and with one isotope of each element, but is held at 0.17 W/(m K).", "By the fitted force constants, the lowest optical mode at Γ is 53 cm⁻¹, moving the atoms mostly along a, with 78% of its kinetic energy on Te (37% on Te1 and 34% on Te2) and 17% on Sc (12% on Sc2); and the lowest mode of the waves that double the cell, at q = (0, 0, 1/2), is 28 cm⁻¹, moving the atoms mostly along a, with 55% of its kinetic energy on Te (32% on Te3 and 12% on Te1), 27% on Sc (11% on Sc1 and 11% on Sc3) and 18% on As. Under 40 cm⁻¹ the fit can be off by tens of cm⁻¹, and can hide a weak instability. A mode can be low because its atoms are heavy, so these shares needn't show which atom is held most loosely.", "A separate calculation of its harmonic spectrum, by frozen waves, found no imaginary mode at its own wavevectors."]}, "run_times": {"this_property": ["Drawing of randomly displaced supercells: 2 s on 4 vCPUs (AMD EPYC).", "r²SCAN+rVV10 single point, 104 runs: from 24 s (42 atoms, 18 k-points) to 2.1 min (70 atoms, 30 k-points) on 16 vCPUs (AMD EPYC), summing to 85 min.", "phono3py and FourPhonon, phonon Boltzmann transport with three-phonon scattering and randomly sampled four-phonon processes, after a fit of force constants to given forces (14 atoms, 595 three-phonon q-points): 7.3 min on 16 vCPUs (AMD EPYC).", "Together these used 25 vCPU-hours."]}}